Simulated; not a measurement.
{"formula": "K2Fe2O(AsO4)2", "space_group": "Pnma", "property": "orbital make-up of the electronic states", "method": {"name": "r²SCAN+U (U = 2.5 eV on Fe), with Löwdin's projections of the states", "program": "our DFT code", "known_error": "In our tests on eleven compounds of Cr to Ni, VASP's U, which acts on other orbitals than our DFT code's, gave the d states 1 to 9 points more of the valence edge, in one made the lowest empty state another band's, and moved the d states' centre up by up to 0.4 eV and the anion's p down by up to 0.6 in the five where those were compared, while another choice of orbitals often changes a share by 10 to 60% of itself."}, "notes": ["Our DFT code projects the states on free atoms' orbitals, made orthogonal by Löwdin's method, and our own script averages over energy, so counts and shares are approximate.", "A shell's centre is the mean energy of the middle 80% of its filled states, over all its element's atoms, and its marks are the means around their 10% and 90% points. Its count includes its share of the bonds, so a formally empty shell has one too.", "What a shell has below the lowest energy that is counted, as in the 2s bands of N, O and F, is left out, so its count can be short.", "Energies are from the valence-band top, and states are counted down to −12 eV, or −17 for K 3p and As 4s. A shell may have gaps between its marks, so its centre is a mean and needn't be a level. Weight in a distant band can pull a mark far out, and the centre too.", "The U lowers the filled states of the shell that it acts on and raises the empty ones, so these figures depend on its size.", "The shares of the highest filled and the lowest empty state are means over any states that are degenerate with them. Those within 0.3 eV can differ, since a flatter band nearby can outweigh that state.", "The rest of the states lies in shells that aren't named, such as most elements' outer s, or in no orbital, as between the atoms. Most metals' empty p shells aren't projected on, so their neighbours' counts and shares take in part of that weight.", "The remaining notes are on the crystal's structure and ground state.", "A non-collinear magnetic order, of which none was calculated, may be lower.", "In our tests on oxides, the gap in r²SCAN with a U missed measured ones by 0.5 eV on average, and was about as often too wide as too narrow.", "r²SCAN+U can choose the wrong magnetic order, or give one to a crystal that really has none."], "structure": {"cell": {"a": 8.55, "b": 5.772, "c": 17.908}, "sites": [["K", "4c", 0.0436, 0.25, 0.2337], ["K", "4c", 0.0959, 0.25, 0.6315], ["Fe", "4a", 0, 0, 0], ["Fe", "4c", 0.2146, 0.25, 0.4326], ["As", "4c", 0.183, 0.25, 0.8518], ["As", "4c", 0.3244, 0.25, 0.0592], ["O", "4c", 0.0075, 0.25, 0.4754], ["O", "4c", 0.0448, 0.25, 0.9226], ["O", "4c", 0.0852, 0.25, 0.7728], ["O", "4c", 0.322, 0.25, 0.1518], ["O", "4c", 0.4391, 0.25, 0.4341], ["O", "8d", 0.1984, 0.5128, 0.3616], ["O", "8d", 0.2328, 0.0076, 0.0249]], "relaxed_in": "r²SCAN+U (U = 2.5 eV on Fe)", "starting_structure": "a calculated one from the Materials Project"}, "values": {"filled_shells": {"K 3p": {"electrons_per_atom": 6.0, "centre_eV": -11.82, "lower_mark_eV": -12.0, "upper_mark_eV": -11.6}, "Fe 3d": {"electrons_per_atom": 5.6, "centre_eV": -6.06, "lower_mark_eV": -7.5, "upper_mark_eV": -2.2}, "As 4s": {"electrons_per_atom": 0.5, "centre_eV": -9.06, "lower_mark_eV": -9.5, "upper_mark_eV": -6.3}, "As 4p": {"electrons_per_atom": 1.2, "centre_eV": -5.11, "lower_mark_eV": -7.1, "upper_mark_eV": -2.7}, "O 2p": {"electrons_per_atom": 5.1, "centre_eV": -2.94, "lower_mark_eV": -6.6, "upper_mark_eV": -1.1}}, "shares_within_0.3_eV_of_the_valence_band_top_percent": {"O 2p": 74, "Fe 3d": 23, "the rest": 3}, "shares_within_0.3_eV_of_the_conduction_band_bottom_percent": {"Fe 3d": 90, "O 2p": 7, "As 4s": 1, "As 4p": 1, "the rest": 2}, "shares_of_the_highest_filled_state_percent": {"O 2p": 76, "Fe 3d": 22, "the rest": 2}, "shares_of_the_lowest_empty_state_percent": {"Fe 3d": 91, "O 2p": 6, "As 4s": 1, "the rest": 3}}, "ground_state": {"method": "r²SCAN+U", "program": "our DFT code", "energy_above_hull_meV_per_atom": 0, "magnetic_order": "antiferromagnetic"}, "notes_on_the_results": {"notes": ["The highest energy at which K 3p holds most of the states is −11.55 eV, and the next band begins 1.85 eV above that."]}, "run_times": {"this_property": ["Our DFT code, r²SCAN+U single point with density of states (60 atoms, 45 k-points, 280-point k-mesh for the density of states, spin-polarised): 17 min on 16 vCPUs (Intel Xeon)."]}}